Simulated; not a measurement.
{"formula": "Th2Np2N7", "space_group": "Fd-3m", "property": "effective masses", "method": {"name": "r²SCAN without spin–orbit coupling or phonons, as the bare bands' conductivity masses, averaged over each edge's carriers at 300 K", "program": "The DFT code and BoltzTraP2 26.3.1"}, "notes": ["The distance to the next band is the least at one k-point, among the states within 0.1 eV of the edge.", "The masses are averaged over magnetic domains.", "A density-of-states mass is that of one band with both spins which would hold as many carriers.", "The moments are held in their order, which a real crystal may have lost at 300 K. Another order, even of nearly the same energy, can halve or double a heavy mass.", "In reality an actinide's 5f bands are much changed by spin–orbit coupling and by correlation, which are left out, so the figures for any edge that is made of them are only a rough guide.", "The remaining notes are on the crystal's structure and ground state.", "A partly filled 5f shell has several states in r²SCAN, and a calculation can end in one that is up to 0.1 eV per atom above the lowest, with another gap and another ranking of the magnetic orders.", "The ground state's moments on neptunium are the spins alone, without the orbital moments that spin–orbit coupling brings. The real moments on neptunium, and their order, may be quite different, or they may vanish.", "r²SCAN puts the filled 5f levels of neptunium too high and the empty ones too low, so the real gap may be much wider than r²SCAN's.", "The ground state's two gaps alone don't show whether spin–orbit coupling has inverted the bands.", "With spin–orbit coupling a gap in r²SCAN is usually too narrow, unless the bands are inverted, so it needn't be nearer the real one than the gap without.", "r²SCAN can choose the wrong magnetic order, or give one to a crystal that really has none."], "caution": "Some of these results are doubtful; see the notes after them.", "structure": {"origin_choice": 2, "cell": {"a": 10.858}, "sites": [["Th", "16c", 0, 0, 0], ["Np", "16d", 0.5, 0.5, 0.5], ["N", "8a", 0.125, 0.125, 0.125], ["N", "48f", 0.4155, 0.125, 0.125]], "relaxed_in": "r²SCAN", "starting_structure": "a calculated one from the Alexandria database"}, "values": {"electron_mass_mₑ": 11, "electron_density_of_states_mass_mₑ": 6.4, "effective_density_of_conduction_states_at_300_K_per_cm3": 4.1e+20, "conduction_bottom_at": "X", "distance_to_the_next_conduction_band_of_its_spin_eV": 0.03, "distance_to_the_conduction_bottom_of_the_other_spin_eV": 0.03, "hole_mass_mₑ": 3.2, "hole_density_of_states_mass_mₑ": 2.5, "effective_density_of_valence_states_at_300_K_per_cm3": 9.9e+19, "valence_top_at": "X", "distance_to_the_next_valence_band_of_its_spin_eV": 0.0, "distance_to_the_valence_top_of_the_other_spin_eV": 0.05}, "ground_state": {"method": "r²SCAN", "program": "dft", "energy_above_hull_meV_per_atom": 0, "magnetic_order": "ferromagnetic"}, "notes_on_the_results": {"notes": ["The gap of these bands, 0.56 eV, is well under HSE06's, 1.49, so their edges may be other states than the real ones, or have other shapes.", "The remaining notes are on the crystal's structure and ground state.", "In its magnetic order, a distortion strains the crystal by up to 0.5% and shifts atoms by up to 0.04 Å, which is averaged out in the structure that is given."], "on_the_method": {"known_error": "We have no test on magnets or on bands as narrow as its electrons' and holes', whose masses depend strongly on the functional, and whose real carriers often hop as small polarons."}}, "run_times": {"this_property": ["r²SCAN single point with band energies, 5 runs (22 atoms, 128 k-points, spin-polarised): from 30 s (bands at 38 k-points) to 93 s (bands at 123 k-points) on 16 vCPUs, summing to 5.8 min.", "BoltzTraP2, band interpolation and Boltzmann transport (22 atoms, 17 bands, 352 irreducible k-points): 7 s on 4 vCPUs (AMD EPYC).", "Together these used 93 vCPU-minutes."]}}